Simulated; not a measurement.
{"formula": "NaRhTeO6", "space_group": "P-31c", "property": "band gap", "method": {"name": "HSE06, without phonons or spin–orbit coupling", "program": "dft", "known_error": "In our one test on a magnet of a 4d or 5d metal HSE06's gap was about 2 eV wider than the measured one, and in 44 magnetic insulators of 3d metals it missed by 0.7 eV on average."}, "notes": ["The least direct gap is taken within one spin.", "HSE06's band edges were sought on its k-mesh, at points where the ground state's bands lie at or near their edges, and where its own levels pointed to a narrower gap. So a place that symmetry doesn't fix is usually taken from those bands, and is only rough.", "HSE06 with spin–orbit coupling isn't set up here for magnets.", "Spin–orbit coupling, which is left out, may change this gap.", "Coordinates of k are in the reciprocal axes of the conventional cell.", "The remaining notes are on the crystal's structure and ground state.", "Without a U, r²SCAN can turn an insulating oxide or halide with moments into a metal.", "The magnetic orders were compared without spin–orbit coupling, which is strong on Rh, and can change which is lowest.", "r²SCAN can give a metal moments that are too large, or that the real one lacks, and can choose the wrong order."], "caution": "Some of these results are doubtful; see the notes after them.", "values": {"band_gap_eV": 1.2, "gap_type": "indirect, but nearly direct", "valence_top_at": "near k = (0.33, 0.33, 0.22)", "conduction_bottom_at": "near k = (0.47, 0.07, 0.33)", "least_direct_gap_eV": 1.22, "least_direct_gap_at": "near k = (0.33, 0.33, 0.22)", "band_gap_with_spin_orbit_eV": null}, "structure": {"cell": {"a": 5.159, "c": 10.184}, "sites": [["Na", "2b", 0, 0, 0], ["Rh", "2c", "1/3", "2/3", 0.25], ["Te", "2d", "2/3", "1/3", 0.25], ["O", "12i", 0.0019, 0.3736, 0.6447]], "relaxed_in": "r²SCAN", "starting_structure": "a calculated one from the Alexandria database"}, "ground_state": {"method": "r²SCAN", "program": "dft", "energy_above_hull_meV_per_atom": 80, "band_gap_eV": 0.0, "band_gap_with_spin_orbit_eV": 0.0, "magnetic_order": "ferromagnetic", "kind_of_order_is_decided_in_this_method": false}, "notes_on_the_results": {"notes": ["Both edges belong to the minority spin.", "HSE06 can hold up moments and open a false gap in a compound of a 4d or 5d metal that is really a metal, as many ruthenates and molybdates are.", "The structure was relaxed as a metal's, since r²SCAN leaves it no gap.", "The remaining notes are on the crystal's structure and ground state.", "The magnetic order is undecided, since the lowest states are too close to rank with confidence.", "The Rh ions lie on a symmetry axis and, by a rough count from the net moment, may have their d level partly filled. Uniform strains that split it led to no clearly lower state, but no run started from a Jahn–Teller distortion that alternates from ion to ion. So r²SCAN could have missed a gap that needs such a distortion, or an order of the orbitals or charges."]}, "run_times": {"this_property": ["HSE06 single point with band energies (18 atoms, 75 k-points, bands at 9 k-points, spin-polarised): 2.2 min on 16 vCPUs (Intel Xeon)."]}}